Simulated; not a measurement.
{"formula": "CrPuO3", "space_group": "Pnma", "property": "infrared spectrum", "method": {"name": "r²SCAN+U (U = 1 eV on Cr), from the harmonic vibrations at Γ and the Born charges, with those charges from Berry phases, and with the electronic permittivity in HSE06", "program": "dft", "known_error": "In our tests of r²SCAN on 200 measured infrared and Raman lines of 41 crystals, half of the frequencies were within 1.6% and nine in ten within 7%, soft ones worst, but no intensity was compared with a measurement; none of those tests was on a magnet."}, "notes": ["In our tests HSE06's electronic permittivity was 5% below the measured one in MnO, and 7 to 25% below PBEsol+U's in four oxides.", "By symmetry, the optical modes are 7Ag + 5B1g + 7B2g + 5B3g, seen in Raman spectra alone; 9B1u + 7B2u + 9B3u, seen in infrared spectra alone; and 8Au, seen in neither.", "Only a few kinds of bond are examined in naming a mode's motion, so it may also stretch others.", "The magnetic order has less symmetry than the atoms, and the modes are averaged over its domains, so any splitting that it causes is left out.", "The lines are at their harmonic, transverse frequencies. Stability away from Γ wasn't calculated. Intensities are areas, averaged over directions and for a mole of the formula as it's written. A relative one has the largest as 100, and is null where symmetry forbids the line. Brackets give the direction of the field that is absorbed. Only the main shares of the kinetic energy are given.", "The values leave out spin–orbit coupling.", "The remaining notes are on the crystal's structure and ground state.", "A partly filled 5f shell has several states in r²SCAN, and a calculation can end in one that is up to 0.1 eV per atom above the lowest, with another gap and another ranking of the magnetic orders.", "r²SCAN puts the filled 5f levels of plutonium too high and the empty ones too low, so the real gap may be much wider than r²SCAN's, as it was by 1.5 to 2 eV in our tests of three dioxides.", "r²SCAN+U can choose the wrong magnetic order, or give one to a crystal that really has none."], "caution": "Some of these results are doubtful; see the notes after them.", "structure": {"cell": {"a": 5.468, "b": 7.697, "c": 5.447}, "sites": [["Cr", "4a", 0, 0, 0], ["Pu", "4c", 0.0332, 0.25, 0.497], ["O", "4c", 0.4845, 0.25, 0.5715], ["O", "8d", 0.2013, 0.535, 0.7013]], "relaxed_in": "r²SCAN+U (U = 1 eV on Cr)", "starting_structure": "a calculated one from the Open Quantum Materials Database"}, "values": {"infrared_active_lines": 25, "strongest_line_cm-1": 581, "its_intensity_km_per_mol": 615, "total_intensity_km_per_mol": 4770, "highest_polar_longitudinal_frequency_cm-1": 720, "lines": [{"frequency_cm-1": 66, "symmetry": "Au", "relative_intensity": null, "raman_active": false, "kinetic_energy": "Pu 97%"}, {"frequency_cm-1": 78, "symmetry": "Ag", "relative_intensity": null, "raman_active": true, "kinetic_energy": "Pu 96%"}, {"frequency_cm-1": 84, "symmetry": "B2g", "relative_intensity": null, "raman_active": true, "kinetic_energy": "Pu 97%"}, {"frequency_cm-1": 97, "symmetry": "B3u (∥ a)", "relative_intensity": 0, "raman_active": false, "kinetic_energy": "Pu 91%"}, {"frequency_cm-1": 98, "symmetry": "B1u (∥ c)", "relative_intensity": 0, "raman_active": false, "kinetic_energy": "Pu 94%"}, {"frequency_cm-1": 103, "symmetry": "Ag", "relative_intensity": null, "raman_active": true, "kinetic_energy": "Pu 84%, O 16%"}, {"frequency_cm-1": 104, "symmetry": "B3g", "relative_intensity": null, "raman_active": true, "kinetic_energy": "Pu 98%"}, {"frequency_cm-1": 111, "symmetry": "B2g", "relative_intensity": null, "raman_active": true, "kinetic_energy": "Pu 100%"}, {"frequency_cm-1": 125, "symmetry": "B1g", "relative_intensity": null, "raman_active": true, "kinetic_energy": "Pu 88%"}, {"frequency_cm-1": 132, "symmetry": "B2u (∥ b)", "relative_intensity": 49, "raman_active": false, "kinetic_energy": "O 51%, Cr 27%, Pu 22%"}, {"frequency_cm-1": 166, "symmetry": "B1u (∥ c)", "relative_intensity": 33, "raman_active": false, "kinetic_energy": "O 37%, Cr 35%, Pu 28%"}, {"frequency_cm-1": 168, "symmetry": "B3u (∥ a)", "relative_intensity": 31, "raman_active": false, "kinetic_energy": "Cr 36%, O 34%, Pu 30%"}, {"frequency_cm-1": 176, "symmetry": "Au", "relative_intensity": null, "raman_active": false, "kinetic_energy": "O 52%, Cr 47%"}, {"frequency_cm-1": 178, "symmetry": "B2g", "relative_intensity": null, "raman_active": true, "kinetic_energy": "O 98%"}, {"frequency_cm-1": 180, "symmetry": "Ag", "relative_intensity": null, "raman_active": true, "kinetic_energy": "O 83%, Pu 17%"}, {"frequency_cm-1": 198, "symmetry": "B2u (∥ b)", "relative_intensity": 3, "raman_active": false, "kinetic_energy": "Cr 63%, O 31%"}, {"frequency_cm-1": 201, "symmetry": "B1g", "relative_intensity": null, "raman_active": true, "kinetic_energy": "O 94%"}, {"frequency_cm-1": 255, "symmetry": "Au", "relative_intensity": null, "raman_active": false, "kinetic_energy": "Cr 83%, O 17%"}, {"frequency_cm-1": 271, "symmetry": "B3u (∥ a)", "relative_intensity": 0, "raman_active": false, "kinetic_energy": "O 69%, Cr 31%"}, {"frequency_cm-1": 272, "symmetry": "B1u (∥ c)", "relative_intensity": 2, "raman_active": false, "kinetic_energy": "O 72%, Cr 25%"}, {"frequency_cm-1": 274, "symmetry": "Ag", "relative_intensity": null, "raman_active": true, "kinetic_energy": "O 100%"}, {"frequency_cm-1": 291, "symmetry": "Au", "relative_intensity": null, "raman_active": false, "kinetic_energy": "O 74%, Cr 26%"}, {"frequency_cm-1": 302, "symmetry": "B3g", "relative_intensity": null, "raman_active": true, "kinetic_energy": "O 98%"}, {"frequency_cm-1": 303, "symmetry": "B1u (∥ c)", "relative_intensity": 12, "raman_active": false, "kinetic_energy": "O 82%, Cr 16%"}, {"frequency_cm-1": 307, "symmetry": "B3u (∥ a)", "relative_intensity": 9, "raman_active": false, "kinetic_energy": "O 57%, Cr 42%"}, {"frequency_cm-1": 329, "symmetry": "B2u (∥ b)", "relative_intensity": 33, "raman_active": false, "kinetic_energy": "O 53%, Cr 46%"}, {"frequency_cm-1": 329, "symmetry": "Ag", "relative_intensity": null, "raman_active": true, "kinetic_energy": "O 99%"}, {"frequency_cm-1": 329, "symmetry": "B3u (∥ a)", "relative_intensity": 0, "raman_active": false, "kinetic_energy": "Cr 49%, O 45%"}, {"frequency_cm-1": 338, "symmetry": "B2g", "relative_intensity": null, "raman_active": true, "kinetic_energy": "O 99%"}, {"frequency_cm-1": 361, "symmetry": "B2u (∥ b)", "relative_intensity": 7, "raman_active": false, "kinetic_energy": "Cr 96%"}, {"frequency_cm-1": 363, "symmetry": "Au", "relative_intensity": null, "raman_active": false, "kinetic_energy": "Cr 92%"}, {"frequency_cm-1": 365, "symmetry": "B1u (∥ c)", "relative_intensity": 22, "raman_active": false, "kinetic_energy": "Cr 72%, O 27%"}, {"frequency_cm-1": 369, "symmetry": "B1g", "relative_intensity": null, "raman_active": true, "kinetic_energy": "O 95%"}, {"frequency_cm-1": 370, "symmetry": "B3u (∥ a)", "relative_intensity": 93, "raman_active": false, "kinetic_energy": "O 55%, Cr 45%"}, {"frequency_cm-1": 390, "symmetry": "B1u (∥ c)", "relative_intensity": 0, "raman_active": false, "kinetic_energy": "Cr 80%, O 19%"}, {"frequency_cm-1": 402, "symmetry": "B2g", "relative_intensity": null, "raman_active": true, "kinetic_energy": "O 99%"}, {"frequency_cm-1": 403, "symmetry": "Au", "relative_intensity": null, "raman_active": false, "kinetic_energy": "O 76%, Cr 23%"}, {"frequency_cm-1": 409, "symmetry": "B1u (∥ c)", "relative_intensity": 90, "raman_active": false, "kinetic_energy": "O 63%, Cr 36%"}, {"frequency_cm-1": 416, "symmetry": "B2u (∥ b)", "relative_intensity": 89, "raman_active": false, "kinetic_energy": "O 73%, Cr 26%"}, {"frequency_cm-1": 428, "symmetry": "B3u (∥ a)", "relative_intensity": 3, "raman_active": false, "kinetic_energy": "O 62%, Cr 38%"}, {"frequency_cm-1": 431, "symmetry": "Ag", "relative_intensity": null, "raman_active": true, "kinetic_energy": "O 100%"}, {"frequency_cm-1": 436, "symmetry": "B3g", "relative_intensity": null, "raman_active": true, "kinetic_energy": "O 100%"}, {"frequency_cm-1": 442, "symmetry": "B1u (∥ c)", "relative_intensity": 27, "raman_active": false, "kinetic_energy": "O 91%"}, {"frequency_cm-1": 481, "symmetry": "B2g", "relative_intensity": null, "raman_active": true, "kinetic_energy": "O 100%"}, {"frequency_cm-1": 522, "symmetry": "B3u (∥ a)", "relative_intensity": 25, "raman_active": false, "kinetic_energy": "O 73%, Cr 27%"}, {"frequency_cm-1": 538, "symmetry": "B2u (∥ b)", "relative_intensity": 2, "raman_active": false, "kinetic_energy": "O 87%", "motion": "stretches Cr–O"}, {"frequency_cm-1": 543, "symmetry": "B3u (∥ a)", "relative_intensity": 78, "raman_active": false, "kinetic_energy": "O 88%", "motion": "stretches Cr–O"}, {"frequency_cm-1": 546, "symmetry": "Au", "relative_intensity": null, "raman_active": false, "kinetic_energy": "O 88%", "motion": "stretches Cr–O"}, {"frequency_cm-1": 558, "symmetry": "B1u (∥ c)", "relative_intensity": 68, "raman_active": false, "kinetic_energy": "O 91%", "motion": "stretches Cr–O"}, {"frequency_cm-1": 575, "symmetry": "Au", "relative_intensity": null, "raman_active": false, "kinetic_energy": "O 84%, Cr 16%", "motion": "stretches Cr–O"}, {"frequency_cm-1": 575, "symmetry": "Ag", "relative_intensity": null, "raman_active": true, "kinetic_energy": "O 100%", "motion": "stretches Cr–O"}, {"frequency_cm-1": 575, "symmetry": "B1g", "relative_intensity": null, "raman_active": true, "kinetic_energy": "O 100%", "motion": "stretches Cr–O"}, {"frequency_cm-1": 581, "symmetry": "B2u (∥ b)", "relative_intensity": 100, "raman_active": false, "kinetic_energy": "O 88%", "motion": "stretches Cr–O"}, {"frequency_cm-1": 593, "symmetry": "B3g", "relative_intensity": null, "raman_active": true, "kinetic_energy": "O 100%", "motion": "stretches Cr–O"}, {"frequency_cm-1": 688, "symmetry": "B1g", "relative_intensity": null, "raman_active": true, "kinetic_energy": "O 100%", "motion": "stretches Cr–O"}, {"frequency_cm-1": 689, "symmetry": "B2g", "relative_intensity": null, "raman_active": true, "kinetic_energy": "O 100%", "motion": "stretches Cr–O"}, {"frequency_cm-1": 723, "symmetry": "B3g", "relative_intensity": null, "raman_active": true, "kinetic_energy": "O 100%", "motion": "stretches Cr–O"}]}, "ground_state": {"method": "r²SCAN+U", "program": "dft", "energy_above_hull_meV_per_atom": 0, "magnetic_order": "ferrimagnetic", "kind_of_order_is_decided_in_this_method": false}, "notes_on_the_results": {"notes": ["The second strongest line, at 370 cm⁻¹, is 93% as strong as the strongest, so a small error could make them change places.", "The Born charges, as means over directions and each element's atoms, are 3.57 for Cr, 4.20 for Pu and −2.59 for O. A line's dipole needn't follow from the mean Born charges, since their principal values run from −3.44 to −1.93 for O.", "The remaining notes are on the crystal's structure and ground state.", "The lowest calculated mixture of competing phases rests on the fitted energy of Cr, with which that metal's compounds are usually off by 0.1 eV for each of its atoms, and seldom by over 0.3. Alloys and other metal-rich compounds of Cr are left out in r²SCAN+U, and one of them might lower the mixture.", "The ground state's moments on plutonium are the spins alone, without the orbital moments that spin–orbit coupling brings. The real moments on plutonium, and their order, may be quite different, or they may vanish.", "The magnetic order is undecided, since the lowest states are too close to rank with confidence.", "The gap depends on the order: in r²SCAN+U and on the same k-points, another state, with opposed spins and no net moment, has a gap that is 0.30 eV wider."]}, "run_times": {"this_property": ["r²SCAN+U finite-difference Γ-point phonons with their ground state (20 atoms, 200 k-points, spin-polarised): 36 min on 16 vCPUs (AMD EPYC).", "r²SCAN+U single point with Berry-phase polarisation, 31 runs (20 atoms, 245 k-points, spin-polarised): 1.9 to 13 min each on 16 vCPUs, summing to 3.3 h.", "HSE06 single point (20 atoms, 36 k-points, spin-polarised): 7.6 min on 16 vCPUs (AMD EPYC).", "HSE06 DFPT permittivity and Born charges with their ground state (20 atoms, 36 k-points, 144-point k-mesh for the field's response in a reduced basis, 18-point k-mesh for the exact exchange in that response, spin-polarised): 4.4 h on 32 vCPUs (Intel Xeon).", "Together these used 204 vCPU-hours."]}}